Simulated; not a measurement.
{"formula": "FrSH", "space_group": "I4/m", "property": "electric field gradients and quadrupole couplings", "method": {"name": "r²SCAN+rVV10", "program": "dft", "known_error": "In our tests on 74 crystals, 83 quadrupole couplings of various elements lay typically 10% from the measured ones, and within 25% four times in five, though small ones can be far off."}, "notes": ["The gradients are for atoms at rest. Vzz is the tensor's principal value of largest size. A coupling is the size of eQVzz/h, for the isotope's tabulated quadrupole moment Q (Stone, IAEA, INDC(NDS)-0833, 2021). A site's number counts its element's sites in the structure's order.", "We haven't compared a gradient at Fr1 and Fr2 with measurement, so the known error doesn't cover it.", "Our tests had no ²H.", "The values leave out spin–orbit coupling.", "The remaining notes are on the crystal's structure and ground state.", "Nearly all the compounds of Fr from which the hull is built are copies of like elements' compounds, so a missing competing phase is likelier than usual.", "The gap in r²SCAN+rVV10 is typically 20 to 30% too narrow, by our tests."], "structure": {"cell": {"a": 8.334, "c": 9.235}, "sites": [["Fr", "4d", 0, 0.5, 0.25], ["Fr", "4e", 0, 0, 0.2301], ["H", "8h", 0.2612, 0.4163, 0], ["S", "8h", 0.2538, 0.7398, 0]], "relaxed_in": "r²SCAN+rVV10", "starting_structure": "a guess, made by putting other elements into another crystal's structure, with its cell estimated from like compounds, by learned potentials and a fit to DFT's volumes"}, "values": {"sites": {"Fr1": {"Vzz_1e21_V_per_m2": -4.55, "asymmetry": 0.0}, "Fr2": {"Vzz_1e21_V_per_m2": -3.07, "asymmetry": 0.0}, "H": {"Vzz_1e21_V_per_m2": 2.04, "asymmetry": 0.01, "isotope": "2H", "quadrupole_coupling_size_MHz": 0.141, "highest_NQR_line_MHz": 0.106}, "S": {"Vzz_1e21_V_per_m2": 17.6, "asymmetry": 0.06, "Vzz_axis": "at right angles to c (towards a neighbouring H)", "isotope": "33S", "quadrupole_coupling_size_MHz": 29.5, "highest_NQR_line_MHz": 14.7}}}, "ground_state": {"method": "r²SCAN+rVV10", "program": "dft", "energy_above_hull_meV_per_atom": 0, "magnetic_order": "none"}, "notes_on_the_results": {"notes": ["Among the atoms of S, Vzz lies along 2 different directions.", "By Löwdin's projections, S's p orbital along the axis of Vzz holds 1.25 electrons, and the two across it 1.87 each on average. These counts move charge from anions to cations, so they compare only between sites with like neighbours, and to about 0.03 electron. In our tests such counts followed large changes of a gradient, but not always those of about 10%."]}, "run_times": {"this_property": ["r²SCAN+rVV10 single point with electric field gradients (12 atoms, 5×5×5 k-mesh): 27 s on 4 vCPUs (Intel Xeon).", "r²SCAN+rVV10 single point (12 atoms, 5×5×5 k-mesh): 33 s on 4 vCPUs (Intel Xeon).", "Together these used 4.0 vCPU-minutes."]}}